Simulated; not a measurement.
{"formula": "CaCoOsO6", "space_group": "P312", "property": "electric field gradients and quadrupole couplings", "method": {"name": "r²SCAN+U (U = 2.3 eV on Co)", "program": "dft", "known_error": "These runs use the DFT code's usual PAW data, as the ground state did."}, "notes": ["The gradients are for atoms at rest. Vzz is the tensor's principal value of largest size. A coupling is the size of eQVzz/h, for the isotope's tabulated quadrupole moment Q (Stone, IAEA, INDC(NDS)-0833, 2021).", "Spin–orbit coupling is left out, which can move the gradients at and beside Os. In our tests it moved some heavy elements' by next to nothing, and Bi's in Bi₂Se₃ by over half.", "We haven't compared a gradient at Os with measurement, so the known error doesn't cover it.", "The gradients are those of the magnetic state, whose order, uneven filling of the orbitals or slight distortion can give a site a gradient or an asymmetry that the structure's symmetry forbids. Where it makes a site's atoms differ, the largest is given. An NQR line leaves out the hyperfine field of that order, which would split it.", "The gradient at Os depends on how its open d shell is filled, which spin–orbit coupling, left out here, can change. In our tests on four salts of Fe with nearly degenerate d orbitals, the splittings were mostly 1.6 to 3 times too large.", "The remaining notes are on the crystal's structure and ground state.", "The magnetic orders were compared without spin–orbit coupling, which is strong on Os, and can change which is lowest.", "r²SCAN+U can choose the wrong magnetic order, or give one to a crystal that really has none."], "caution": "The crystal's structure or ground state is in some doubt; see the notes after the results.", "structure": {"cell": {"a": 5.011, "c": 4.973}, "sites": [["Ca", "1a", 0, 0, 0], ["Co", "1d", "1/3", "2/3", 0.5], ["Os", "1f", "2/3", "1/3", 0.5], ["O", "6l", -0.0002, 0.3776, 0.7084]], "relaxed_in": "r²SCAN+U (U = 2.3 eV on Co)", "starting_structure": "a calculated one from the Alexandria database"}, "values": {"sites": {"Ca": {"Vzz_1e21_V_per_m2": -0.36, "asymmetry": 0.02, "isotope": "43Ca", "quadrupole_coupling_size_MHz": 0.359, "highest_NQR_line_MHz": 0.077}, "Co": {"Vzz_1e21_V_per_m2": 1.22, "asymmetry": 0.58, "isotope": "59Co", "quadrupole_coupling_size_MHz": 12.4, "highest_NQR_line_MHz": 2.57}, "Os": {"Vzz_1e21_V_per_m2": -20.0, "asymmetry": 0.13, "Vzz_axis": "along c", "isotope": "189Os", "quadrupole_coupling_size_MHz": 415, "highest_NQR_line_MHz": 208}, "O": {"Vzz_1e21_V_per_m2": -3.77, "asymmetry": 0.59, "isotope": "17O", "quadrupole_coupling_size_MHz": 2.33, "highest_NQR_line_MHz": 0.661}}}, "ground_state": {"method": "r²SCAN+U", "program": "dft", "energy_above_hull_meV_per_atom": 30, "magnetic_order": "antiferromagnetic"}, "notes_on_the_results": {"notes": ["By Löwdin's projections in the DFT code, Os's d orbitals hold 5.48 electrons, and dxy + dx²−y² − (dxz + dyz)/2 − dz² is −0.27, with z along the axis of Vzz. These counts move charge from anions to cations, so they compare only between sites with like neighbours, and to about 0.03 electron. A positive imbalance makes Vzz more positive, but uneven p orbitals, which aren't counted, often outweigh it.", "The remaining notes are on the crystal's structure and ground state.", "The crystal has moments on Os, which has no U, and in our tests on such compounds the gap in r²SCAN+U was typically a third of HSE06's."]}, "run_times": {"this_property": ["r²SCAN+U single point with electric field gradients (18 atoms, 256 k-points, spin-polarised): 2.1 min on 4 vCPUs (Intel Xeon).", "r²SCAN+U single point (18 atoms, 256 k-points, spin-polarised): 73 s on 16 vCPUs (Intel Xeon).", "Together these used 28 vCPU-minutes."]}}